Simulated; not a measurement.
{"formula": "CuCrHfS4", "space_group": "Cm", "property": "band gap", "method": {"name": "HSE06, without phonons or spin–orbit coupling, but for the values that name the coupling", "program": "dft", "known_error": "In our tests on 44 magnetic insulators of 3d metals, HSE06 missed the measured gap, mostly an edge of absorption, by 0.7 eV on average, and was usually too wide."}, "notes": ["Whether the gap is direct is judged in the zone of the magnetic cell, which is twice as large as the crystal's primitive cell and folds its bands.", "HSE06 can open a false gap in a magnetic chalcogenide, pnictide or intermetallic compound of V, Cr, Fe, Co or Ni that is really a metal, or make a real gap far too wide: in one of our tests three times the measured one.", "That is with the moments along c, and is only an estimate, since a magnet's band edges may be other states in the two methods.", "The remaining notes are on the crystal's structure and ground state.", "r²SCAN can choose the wrong magnetic order, or give one to a crystal that really has none."], "caution": "The crystal's structure or ground state is in some doubt; see the notes after the results.", "values": {"band_gap_eV": 1.62, "gap_type": "indirect", "least_direct_gap_eV": 1.82, "band_gap_with_spin_orbit_eV": 1.6}, "structure": {"cell": {"a": 12.552, "b": 3.58, "c": 6.156, "beta": 98.79}, "sites": [["Cu", "2a", 0, 0, 0], ["Cr", "2a", 0.2176, 0, 0.0652], ["Hf", "2a", 0.712, 0, 0.5598], ["S", "2a", 0.0974, 0, 0.7065], ["S", "2a", 0.3253, 0, 0.4252], ["S", "2a", 0.5968, 0, 0.1838], ["S", "2a", 0.8229, 0, 0.9456]], "relaxed_in": "r²SCAN", "starting_structure": "a calculated one from the Alexandria database"}, "ground_state": {"method": "r²SCAN", "program": "dft", "energy_above_hull_meV_per_atom": 53, "band_gap_eV": 0.98, "band_gap_with_spin_orbit_eV": 0.96, "magnetic_order": "antiferromagnetic"}, "notes_on_the_results": {"notes": ["The gap with spin–orbit coupling is HSE06's, less the 0.02 eV that the coupling takes from the gap in r²SCAN on this structure.", "The remaining notes are on the crystal's structure and ground state.", "The crystal lies 53 meV per atom above another structure of this formula, one from the Materials Project in space group Imma."]}, "run_times": {"this_property": ["HSE06 single point with band energies (14 atoms, 36 k-points, bands at 4 k-points, spin-polarised): 69 s on 16 vCPUs (AMD EPYC)."]}}